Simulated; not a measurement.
{"property": "core-level binding energies and their shifts (XPS)", "surface": "bare β-Ga₂O₃(010)", "species": "HCOOH (formic acid), after a reaction on the surface. It is split into CHO2 (bonded to the surface's Ga) and H (bonded to the surface's O). Within the adsorbate 1 O–H bond opened.", "structure_from": "r²SCAN+rVV10 in our DFT code relaxed it, after a search with a learned potential. That search was for the whole adsorbate and met this product on the way, so other products may lie lower, and the barrier to it wasn't calculated. In that functional it lies at -3.35 eV from the clean slab and the free adsorbate.", "series": ["Core levels of the products of the adsorption of HCOOH on bare oxides, changing the oxide", "Core levels of the products of the adsorption of HCOOH on β-Ga₂O₃(010), changing how the surface is ended"], "slab": "The slab was cut from the bulk crystal, with 6 planes, of which the lowest 2 are held. Its back is bare and relaxed. Here its cell has 48 Ga, 74 O, C and 2 H in all, on 1.37 nm², which makes 0.73 of the added species per nm². The clean face is metastable, as a rearranged form of a slab of 120 atoms lies about 1.2 eV lower in r²SCAN+rVV10.", "definition": "A binding energy is the energy that takes one electron out of that atom's core shell, with the other electrons relaxed and the nuclei held, as in the main line of an X-ray photoelectron spectrum (XPS). It counts from the clean face's vacuum level, with the substrate's own lines held where they are on the clean face, as spectra are aligned in practice. A measured spectrum counts from the sample's Fermi level, and so lies several eV lower, so it's the distances between the lines here, the substrate's included, that compare with one. A shift is this line less the other, so that a positive one is a higher binding energy. Its initial-state part is the change in the depth of the shell's Kohn–Sham level without a hole, and its final-state part is the rest, which is negative where the hole is better screened. Satellites, multiplets and vibrations are left out.", "method": "Plane-wave PAW DFT in VASP 6.6.1, in r²SCAN, HSE06 and PBEsol, all on that one structure, with a cutoff of 450 eV, real-space projectors, Gaussian smearing of 0.05 eV, the Γ point, and the Coulomb kernel cut off across the vacuum. The PAW files are Ga_d, O, C and H. Each energy is the difference of two self-consistent total energies, with and without the hole (ΔSCF). The hole is spherical and has no spin, and the rest of the core is frozen. The runs have no spin. The electron leaves the slab. Our own classical correction turns the thin slab, with a hole in every cell, into a thick solid with one hole. It treats the hole as a charge in a layered dielectric (after Komsa and Pasquarello, Phys. Rev. Lett. 110, 095505, 2013), whose permittivity is the slab's own answer to a field in r²SCAN. With a hole the bands' fillings are held, with few or no empty bands, so VASP's warnings of too few bands and of their order are expected. The energy is minimised until a step gains under 3 meV, or for at most 16 steps (twice, if those still gain over 30), in PBEsol from the ground state's orbitals, and then in each other functional from the last one's. That aims at the state which grows out of the ground state, though where the hole pulls an empty level down, electrons can drift into it. Charges are Bader's, from critic2, and count the hole's own. They're only a rough guide to a shift, since a hole makes its atom's basin swell, and the border between two atoms of one element moves easily. So a species' gain of Bader electrons overstates what the hole draws from the slab, most of all where its atom is bonded to the surface. A bond here is a distance within about 0.4 Å of the sum of two covalent radii.", "scale": "The calculation gives only differences, so each functional is made to match one measured line of each element, which no shift depends on: O 1s at 539.9 eV in H2O gas (as given by Ozaki et al., 2016); C 1s at 290.84 eV in CH4 gas (as given by Wang and Chong, 2025); Ga 2p3/2 at 1116.4 eV from the Fermi level in gallium (as given by the X-Ray Data Booklet), with HSE06 made to match r²SCAN on GaMe3 gas instead. ", "known_errors": "Our lab check was on OH, water and small molecules on oxides, half of them on TiO₂. r²SCAN missed 14 measured shifts between two lines of one element in one sample by 0.30 eV on average, or 11% of their mean size (HSE06 by 0.31 eV and PBEsol by 0.29 eV), and by 1.1 at most, and had the right sign in 14 of the 14 of 0.2 eV or more. It missed 4 distances between lines of unlike elements by 0.34 eV on average, or 0.16% (HSE06 by 0.26 eV and PBEsol by 0.53 eV), and by 0.5 at most. That met our own marks. It had no case like this one, with such a species on this sort of substrate, so these values' errors may be larger. The scale of Ga is set in a metallic crystal, and carries over to other materials less well. On such scales r²SCAN's binding energies of gases were off from measurements by -0.1 to +0.1 eV for Sn, -1.2 to -0.3 eV for Ti, -1.1 to -0.3 eV for Cr, +0.3 to +0.4 eV for Fe and +0.2 to +0.9 eV for Co (at most 0.3%), and no other element was tested. A distance between such a line and another element's has that error too, and shifts between like compounds should be surer. On the molecules by which we chose the PAW files, r²SCAN's shifts differed on average from those of all-electron PySCF, whose whole core relaxes, by 0.03 eV for O (2%; 8 molecules; 0.05 eV in the final-state part alone), 0.05 eV for C (1%; 10 molecules; 0.03 eV in the final-state part alone) and 0.04 eV for Ga (2%; 4 molecules; 0.29 eV in the final-state part alone). In tests on a few insulators and semiconductors, a line moved by 0.03 eV on average and 0.16 at most with the holes twice as far apart, at the same coverage (21 holes, in PBEsol); by 0.03 eV on average and 0.10 at most with a thicker slab (9 holes, in PBEsol); by 0.01 eV on average and 0.08 at most with a finer k-mesh (15 holes, in PBEsol); by 0.03 eV on average and 0.13 at most with a cutoff of 600 eV and exact projectors (9 holes, in r²SCAN). Between our thin slabs of one compound, the distance of the substrate's own lines from each other varies by up to about 0.4 eV (0.7 in SrTiO₃). No shift of a surface species from a free molecule was checked against measurements, and such a one also has the error of the face's vacuum level. The lines are for this coverage, and include the field of the species in the other cells. In three PBEsol tests outside metals, a quarter of the coverage moved a line by 0.14 to 0.37 eV, or 14 to 27% of the species' change to the vacuum level. A line also depends on its structure: bonds 0.02 Å shorter moved one molecule's Hf 4f by 0.22 eV.", "substrate": {"about": "Its own lines are of a hole on one atom near the clean slab's middle, which is only 4 Å under its outermost atoms, moved by their initial-state shifts to the mean of that element's atoms there.", "binding_energy_eV": {"Ga 2p3/2": {"r²SCAN": 1123.11, "HSE06": 1123.21, "PBEsol": 1122.89}, "O 1s": {"r²SCAN": 536.34, "HSE06": 536.29, "PBEsol": 536.42}}, "standard_deviation_of_those_atoms'_levels_in_r²SCAN_eV": {"Ga": 0.11, "O": 0.21}, "electronic_permittivity_in_the_slab's_middle_in_r²SCAN": 3.9, "change_of_the_vacuum_level_from_the_clean_face's_in_r²SCAN_eV": -0.63}, "lines": [{"line": "O 1s", "atom": "O1", "which_is": "O in CHO2, bonded to C, and to Ga of the surface", "atoms_like_it_with_itself": 2, "bond_lengths_ang": {"C": [1.25], "surface Ga": [1.94]}, "height_over_the_clean_face's_outermost_heavy_atom_ang": 1.6, "binding_energy_eV": {"r²SCAN": 538.9, "HSE06": 538.88, "PBEsol": 538.91}, "shifts": [{"from": "the substrate's own line", "eV": {"r²SCAN": 2.56, "HSE06": 2.59, "PBEsol": 2.48}, "initial-state_part_in_r²SCAN_eV": 1.51, "final-state_part_in_r²SCAN_eV": 1.05}, {"from": "free HCOOH's O bonded to C", "eV": {"r²SCAN": 0.02, "HSE06": 0.01, "PBEsol": -0.05}, "initial-state_part_in_r²SCAN_eV": 1.86, "final-state_part_in_r²SCAN_eV": -1.84}], "in_r²SCAN": {"bader_charge_without_and_with_the_hole_e": [-1.22, -0.7], "species'_gain_of_bader_electrons_with_the_hole": 0.23, "range_of_the_like_atoms'_initial-state_shifts_from_this_one_eV": [0.0, 0.25], "correction_for_the_hole's_images_already_included_eV": 2.42}}, {"line": "C 1s", "atom": "C2", "which_is": "C in CHO2, bonded to H and 2 O", "atoms_like_it_with_itself": 1, "bond_lengths_ang": {"H": [1.1], "O": [1.25, 1.27]}, "height_over_the_clean_face's_outermost_heavy_atom_ang": 2.2, "doubt": "Its energy was slow to settle, probably as electrons drifted into a level that the hole pulls down. So every functional's value may include some or all of that transfer, and a measured line may be split, or lie higher. ", "binding_energy_eV": {"r²SCAN": 295.05, "HSE06": 295.49, "PBEsol": 294.84}, "shifts": [{"from": "free HCOOH's C bonded to H and 2 O", "eV": {"r²SCAN": -0.67, "HSE06": -0.42, "PBEsol": -0.75}, "initial-state_part_in_r²SCAN_eV": 1.59, "final-state_part_in_r²SCAN_eV": -2.26}], "in_r²SCAN": {"bader_charge_without_and_with_the_hole_e": [1.67, 0.53], "species'_gain_of_bader_electrons_with_the_hole": 0.43, "correction_for_the_hole's_images_already_included_eV": 2.37}}, {"line": "Ga 2p3/2", "atom": "Ga3", "which_is": "surface Ga bonded to 3 O, and to O of the species", "atoms_like_it_with_itself": 1, "bond_lengths_ang": {"O": [1.76, 1.84, 1.87], "species O": [1.94]}, "height_over_the_clean_face's_outermost_heavy_atom_ang": -0.1, "binding_energy_eV": {"r²SCAN": 1123.04, "HSE06": 1123.12, "PBEsol": 1122.88}, "shifts": [{"from": "the substrate's own line", "eV": {"r²SCAN": -0.07, "HSE06": -0.09, "PBEsol": -0.01}, "initial-state_part_in_r²SCAN_eV": -0.18, "final-state_part_in_r²SCAN_eV": 0.11}], "in_r²SCAN": {"bader_charge_without_and_with_the_hole_e": [1.9, 2.3], "correction_for_the_hole's_images_already_included_eV": 2.17}}, {"line": "Ga 2p3/2", "atom": "Ga4", "which_is": "surface Ga bonded to 3 O, and to O of the species", "atoms_like_it_with_itself": 1, "bond_lengths_ang": {"O": [1.81, 1.81, 1.87], "species O": [1.89]}, "height_over_the_clean_face's_outermost_heavy_atom_ang": -0.1, "binding_energy_eV": {"r²SCAN": 1123.94, "HSE06": 1124.05, "PBEsol": 1123.73}, "shifts": [{"from": "the substrate's own line", "eV": {"r²SCAN": 0.83, "HSE06": 0.84, "PBEsol": 0.84}, "initial-state_part_in_r²SCAN_eV": 0.67, "final-state_part_in_r²SCAN_eV": 0.16}], "in_r²SCAN": {"bader_charge_without_and_with_the_hole_e": [1.93, 2.33], "correction_for_the_hole's_images_already_included_eV": 2.18}}, {"line": "O 1s", "atom": "O5", "which_is": "surface O bonded to H and 2 Ga", "atoms_like_it_with_itself": 1, "bond_lengths_ang": {"H": [0.96], "Ga": [1.87, 1.99]}, "height_over_the_clean_face's_outermost_heavy_atom_ang": -0.1, "binding_energy_eV": {"r²SCAN": 538.63, "HSE06": 538.61, "PBEsol": 538.57}, "shifts": [{"from": "the substrate's own line", "eV": {"r²SCAN": 2.29, "HSE06": 2.32, "PBEsol": 2.15}, "initial-state_part_in_r²SCAN_eV": 1.35, "final-state_part_in_r²SCAN_eV": 0.94}], "in_r²SCAN": {"bader_charge_without_and_with_the_hole_e": [-1.27, -0.86], "correction_for_the_hole's_images_already_included_eV": 2.17}}], "agreement_of_the_functionals": {"shifts_whose_sign_they_agree_on": 4, "shifts_whose_sign_they_disagree_on": 0, "other_shifts_within_0.1_eV_of_zero_in_one_or_more": 2, "their_mean_span": "0.13 eV, or 12% of the shifts' mean size"}, "clean_face's_top_atoms'_binding_energies_in_r²SCAN_eV": ["O bonded to 2 Ga, 0.0 Å deep: 535.48", "Ga bonded to 3 O, 0.4 Å deep: 1123.61", "O bonded to 3 Ga, 0.0 Å deep: 536.66", "Ga bonded to 4 O, 0.4 Å deep: 1123.31", "Ga bonded to 6 O, 1.5 Å deep: 1123.10", "O bonded to 4 Ga, 1.7 Å deep: 536.50", "Ga bonded to 4 O, 1.5 Å deep: 1122.93", "O bonded to 3 Ga, 1.7 Å deep: 536.18"], "structure": {"about": "In Å, with z along the outward normal. The atoms with lines are numbered, and the rest of the species and the slab's nearest atoms follow.", "cell_ang": [[11.595, 0.0, 0.0], [-2.913, 11.854, 0.0], [0.0, 0.0, 22.0]], "atoms": ["O1 0.00 0.00 0.00", "C2 1.07 0.28 0.57", "Ga3 -0.40 -0.89 -1.67", "Ga4 2.30 1.42 -1.68", "O5 3.99 2.20 -1.65", "O 2.16 0.65 0.04", "H 1.09 0.21 1.66", "H 4.48 2.21 -0.82", "O -1.99 -1.64 -1.58", "O 2.38 0.35 -3.15", "O 0.94 2.61 -1.68", "O 1.08 -1.98 -1.70", "O -0.31 0.29 -3.12", "Ga 5.27 2.15 -3.18", "O 6.67 2.58 -1.61", "O 5.38 4.14 -3.25", "O 5.45 0.22 -3.17", "O 4.05 2.16 -4.65", "Ga -0.41 -0.69 -4.71", "Ga 2.42 1.33 -4.74", "Ga -3.11 -1.57 -3.01", "O 2.38 4.26 -3.36", "Ga 0.94 -3.80 -2.03", "O 3.72 -1.65 -1.61", "O -0.36 -3.67 -3.37", "Ga -0.58 2.21 -3.05", "Ga 1.06 4.43 -2.04", "O -1.75 2.32 -1.60", "Ga 2.55 -1.60 -3.07", "Ga 3.89 5.28 -3.11", "O -2.05 -1.52 -4.64"]}, "run_times": ["the ground state of a slab in VASP, in PBEsol and then r²SCAN and then HSE06, with its answer to a field (125 atoms): 1,985 s on 16 vCPUs (Intel Xeon).", "a core hole of a slab in VASP, in PBEsol and then r²SCAN and then HSE06, 5 runs (125 atoms): 1,899 to 2,961 s each on 16 vCPUs (AMD EPYC)."]}